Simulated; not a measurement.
{"series": "The ions of Mo(NH2)ₙ, in the gas", "what_changes": "the number of NH2 ligands, n", "about": "These values are gathered from the members' own records, and the series may have further members that aren't given here. A pair of members is compared in the methods that have both. The methods disagree on it if two put it in opposite orders, each by more than any stated margin, and it's otherwise too close to tell if one is within that margin. Signs are counted likewise. A percentage is null where the mean size is within the margin. Agreement between methods doesn't show that they're right.", "quantities": [{"quantity": "the vertical ionisation energy, in eV", "methods_and_checks": ["Single points in PySCF, in a triple-zeta basis with diffuse functions (quadruple zeta for CCSD(T)), on ωB97X-D3(BJ) structures, with a shared spin–orbit shift and, unless the value is vertical, zero-point energy. A member may never have been made. The check that follows covers only the members that are marked as within it. On 24 measured vertical ionisation energies of transition metals' compounds (d⁰ and d¹⁰ halides and oxides, metallocenes and two carbonyls), ωB97M-V is off by a mean of 0.22 eV (2.3%), which passes the limit of 5% that was set beforehand, as do its trends."], "members": [{"member": "Mo(NH2)", "note": "Mo(NH2) keeps 1 imaginary mode, of up to 197i cm⁻¹, which pushing the atoms that way didn't remove.", "ωB97M-V": 6.81, "PBE0-D3(BJ)": 6.83, "r²SCAN-D4": 6.83, "B2GP-PLYP-D3(BJ)": 6.87, "CCSD(T)": 6.78}, {"member": "Mo(NH2)2", "ωB97M-V": 7.19, "PBE0-D3(BJ)": 7.22, "r²SCAN-D4": 7.23, "B2GP-PLYP-D3(BJ)": 7.21, "CCSD(T)": 7.27}, {"member": "Mo(NH2)3", "ωB97M-V": 8.08, "PBE0-D3(BJ)": 8.07, "r²SCAN-D4": 7.98, "B2GP-PLYP-D3(BJ)": 8.05, "CCSD(T)": 8.17}, {"member": "Mo(NH2)4", "ωB97M-V": 6.1, "PBE0-D3(BJ)": 5.86, "r²SCAN-D4": 5.58, "B2GP-PLYP-D3(BJ)": 5.83, "CCSD(T)": 5.96}], "agreement": {"margin": 0.05, "all methods": {"on_each_member's_sign": {"agree": 4, "disagree": 0}, "on_each_pair's_order": {"agree": 6, "disagree": 0}}, "PBE0-D3(BJ) against ωB97M-V": {"on_each_member's_sign": {"agree": 4, "disagree": 0}, "on_each_pair's_order": {"agree": 6, "disagree": 0}, "mean_difference": -0.05, "mean_absolute_difference_as_percent_of_the_mean_size": 1.1, "mean_absolute_difference_in_changes_between_members_as_percent_of_their_mean_size": 13.3}, "r²SCAN-D4 against ωB97M-V": {"on_each_member's_sign": {"agree": 4, "disagree": 0}, "on_each_pair's_order": {"agree": 6, "disagree": 0}, "mean_difference": -0.14, "mean_absolute_difference_as_percent_of_the_mean_size": 2.4, "mean_absolute_difference_in_changes_between_members_as_percent_of_their_mean_size": 28.5}, "B2GP-PLYP-D3(BJ) against ωB97M-V": {"on_each_member's_sign": {"agree": 4, "disagree": 0}, "on_each_pair's_order": {"agree": 6, "disagree": 0}, "mean_difference": -0.055, "mean_absolute_difference_as_percent_of_the_mean_size": 1.3, "mean_absolute_difference_in_changes_between_members_as_percent_of_their_mean_size": 16.5}, "CCSD(T) against ωB97M-V": {"on_each_member's_sign": {"agree": 4, "disagree": 0}, "on_each_pair's_order": {"agree": 6, "disagree": 0}, "mean_difference": 0.0, "mean_absolute_difference_as_percent_of_the_mean_size": 1.2, "mean_absolute_difference_in_changes_between_members_as_percent_of_their_mean_size": 12.7}}}, {"quantity": "the adiabatic ionisation energy, in eV", "methods_and_checks": ["Single points in PySCF, in a triple-zeta basis with diffuse functions (quadruple zeta for CCSD(T)), on ωB97X-D3(BJ) structures, with a shared spin–orbit shift and, unless the value is vertical, zero-point energy. A member may never have been made. Each ion has the lowest form that any start reached. Other isomers weren't searched for, and may lie lower. The check that follows covers only the members that are marked as within it. On 23 measured adiabatic ionisation energies of transition metals' compounds (small oxides, carbonyls, Cp compounds and three monofluorides), ωB97M-V is off by a mean of 0.22 eV (2.9%), which passes the limit of 5% that was set beforehand, as do its trends."], "members": [{"member": "Mo(NH2)", "note": "Mo(NH2) keeps 1 imaginary mode, of up to 197i cm⁻¹, which pushing the atoms that way didn't remove.", "ωB97M-V": 6.75, "PBE0-D3(BJ)": 6.77, "r²SCAN-D4": 6.78, "B2GP-PLYP-D3(BJ)": 6.73, "CCSD(T)": 6.71}, {"member": "Mo(NH2)2", "ωB97M-V": 6.84, "PBE0-D3(BJ)": 6.82, "r²SCAN-D4": 6.78, "B2GP-PLYP-D3(BJ)": 6.8, "CCSD(T)": 6.9}, {"member": "Mo(NH2)3", "ωB97M-V": 6.74, "PBE0-D3(BJ)": 6.67, "r²SCAN-D4": 6.5, "B2GP-PLYP-D3(BJ)": 6.61, "CCSD(T)": 6.73}, {"member": "Mo(NH2)4", "ωB97M-V": 5.96, "PBE0-D3(BJ)": 5.72, "r²SCAN-D4": 5.5, "B2GP-PLYP-D3(BJ)": 5.74, "CCSD(T)": 5.88}], "agreement": {"margin": 0.05, "all methods": {"on_each_member's_sign": {"agree": 4, "disagree": 0}, "on_each_pair's_order": {"agree": 4, "disagree": 0, "too_close_to_tell": 2}}, "PBE0-D3(BJ) against ωB97M-V": {"on_each_member's_sign": {"agree": 4, "disagree": 0}, "on_each_pair's_order": {"agree": 4, "disagree": 0, "too_close_to_tell": 2}, "mean_difference": -0.0775, "mean_absolute_difference_as_percent_of_the_mean_size": 1.3, "mean_absolute_difference_in_changes_between_members_as_percent_of_their_mean_size": 31.3}, "r²SCAN-D4 against ωB97M-V": {"on_each_member's_sign": {"agree": 4, "disagree": 0}, "on_each_pair's_order": {"agree": 4, "disagree": 0, "too_close_to_tell": 2}, "mean_difference": -0.182, "mean_absolute_difference_as_percent_of_the_mean_size": 3.0, "mean_absolute_difference_in_changes_between_members_as_percent_of_their_mean_size": 62.3}, "B2GP-PLYP-D3(BJ) against ωB97M-V": {"on_each_member's_sign": {"agree": 4, "disagree": 0}, "on_each_pair's_order": {"agree": 5, "disagree": 0, "too_close_to_tell": 1}, "mean_difference": -0.102, "mean_absolute_difference_as_percent_of_the_mean_size": 1.6, "mean_absolute_difference_in_changes_between_members_as_percent_of_their_mean_size": 26.0}, "CCSD(T) against ωB97M-V": {"on_each_member's_sign": {"agree": 4, "disagree": 0}, "on_each_pair's_order": {"agree": 5, "disagree": 0, "too_close_to_tell": 1}, "mean_difference": -0.0175, "mean_absolute_difference_as_percent_of_the_mean_size": 0.7, "mean_absolute_difference_in_changes_between_members_as_percent_of_their_mean_size": 17.0}}}, {"quantity": "the adiabatic electron affinity, in eV", "methods_and_checks": ["Single points in PySCF, in a triple-zeta basis with diffuse functions (quadruple zeta for CCSD(T)), on ωB97X-D3(BJ) structures, with a shared spin–orbit shift and, unless the value is vertical, zero-point energy. A member may never have been made. Each ion has the lowest form that any start reached. Other isomers weren't searched for, and may lie lower. The check that follows covers only the members that are marked as within it. On 36 measured adiabatic electron affinities of transition metals' compounds (mostly oxides and carbonyls, with only two halides), ωB97M-V is off by a mean of 0.20 eV (9.8%), which passes the limit of 12% that was set beforehand, as do its trends."], "members": [{"member": "Mo(NH2)", "note": "Mo(NH2) keeps 1 imaginary mode, of up to 197i cm⁻¹, which pushing the atoms that way didn't remove.", "ωB97M-V": 0.61, "PBE0-D3(BJ)": 0.4, "r²SCAN-D4": 0.4, "B2GP-PLYP-D3(BJ)": 0.51, "CCSD(T)": 0.69}, {"member": "Mo(NH2)2", "note": "In the reference determinant of B2GP-PLYP-D3(BJ), Mo(NH2)2⁻ is a mixture of spins (⟨S²⟩ is 4.19, against 3.75 for a pure quartet), which makes B2GP-PLYP-D3(BJ) less sure.", "ωB97M-V": 0.54, "PBE0-D3(BJ)": 0.3, "r²SCAN-D4": 0.26, "B2GP-PLYP-D3(BJ)": 0.42, "CCSD(T)": 0.58}, {"member": "Mo(NH2)3", "note": "In the reference determinant of CCSD(T), Mo(NH2)3⁻ is a mixture of spins (⟨S²⟩ is 2.49, against 2.00 for a pure triplet), which makes CCSD(T) and B2GP-PLYP-D3(BJ) less sure.", "ωB97M-V": 0.27, "PBE0-D3(BJ)": 0.19, "r²SCAN-D4": 0.25, "B2GP-PLYP-D3(BJ)": 0.15, "CCSD(T)": 0.38}, {"member": "Mo(NH2)4", "note": "The quartet of Mo(NH2)4⁻ lies too close to its doublet to be sure of its spin.", "ωB97M-V": 0.12, "PBE0-D3(BJ)": -0.09, "r²SCAN-D4": 0.03, "B2GP-PLYP-D3(BJ)": 0.02, "CCSD(T)": 0.24}], "agreement": {"margin": 0.05, "all methods": {"on_each_member's_sign": {"agree": 3, "disagree": 1}, "on_each_pair's_order": {"agree": 5, "disagree": 0, "too_close_to_tell": 1}}, "PBE0-D3(BJ) against ωB97M-V": {"on_each_member's_sign": {"agree": 3, "disagree": 1}, "on_each_pair's_order": {"agree": 6, "disagree": 0}, "mean_difference": -0.185, "mean_absolute_difference_as_percent_of_the_mean_size": 48.1, "mean_absolute_difference_in_changes_between_members_as_percent_of_their_mean_size": 27.6}, "r²SCAN-D4 against ωB97M-V": {"on_each_member's_sign": {"agree": 3, "disagree": 0, "too_close_to_tell": 1}, "on_each_pair's_order": {"agree": 5, "disagree": 0, "too_close_to_tell": 1}, "mean_difference": -0.15, "mean_absolute_difference_as_percent_of_the_mean_size": 39.0, "mean_absolute_difference_in_changes_between_members_as_percent_of_their_mean_size": 51.7}, "B2GP-PLYP-D3(BJ) against ωB97M-V": {"on_each_member's_sign": {"agree": 3, "disagree": 0, "too_close_to_tell": 1}, "on_each_pair's_order": {"agree": 6, "disagree": 0}, "mean_difference": -0.11, "mean_absolute_difference_as_percent_of_the_mean_size": 28.6, "mean_absolute_difference_in_changes_between_members_as_percent_of_their_mean_size": 4.6}, "CCSD(T) against ωB97M-V": {"on_each_member's_sign": {"agree": 4, "disagree": 0}, "on_each_pair's_order": {"agree": 6, "disagree": 0}, "mean_difference": 0.0875, "mean_absolute_difference_as_percent_of_the_mean_size": 22.7, "mean_absolute_difference_in_changes_between_members_as_percent_of_their_mean_size": 15.5}}}, {"quantity": "the peak of the total cross section for ionisation by electrons, in Å²", "methods_and_checks": ["The binary-encounter-Bethe (BEB) model, on PySCF's Hartree–Fock orbitals with its threshold moved to DFT's ionisation energy, or on G₀W₀'s levels from ωB97X-D3(BJ). Both have core potentials beyond Ne. On 1 measured peak cross section of a transition metal's compound, BEB on Hartree–Fock's levels is off by 0.30 Å² (2.0%), but that is too few to judge."], "members": [{"member": "Mo(NH2)", "note": "Mo(NH2) keeps 1 imaginary mode, of up to 197i cm⁻¹, which pushing the atoms that way didn't remove.", "BEB on Hartree–Fock's levels": 8.99, "BEB on G₀W₀'s levels": 10.4}, {"member": "Mo(NH2)2", "BEB on Hartree–Fock's levels": 10.7, "BEB on G₀W₀'s levels": 12.7}, {"member": "Mo(NH2)3", "BEB on Hartree–Fock's levels": 13.0, "BEB on G₀W₀'s levels": 15.5}, {"member": "Mo(NH2)4", "BEB on Hartree–Fock's levels": 16.6, "BEB on G₀W₀'s levels": 19.5}], "agreement": {"BEB on G₀W₀'s levels against BEB on Hartree–Fock's levels": {"on_each_member's_sign": {"agree": 4, "disagree": 0}, "on_each_pair's_order": {"agree": 6, "disagree": 0}, "mean_difference": 2.2, "mean_absolute_difference_as_percent_of_the_mean_size": 17.9, "mean_absolute_difference_in_changes_between_members_as_percent_of_their_mean_size": 19.8}}}, {"quantity": "the mean static electronic polarisability, in Å³", "methods_and_checks": ["ωB97M-V without its VV10 term, in PySCF, with all electrons in x2c-TZVPPall and diffuse functions. The polarisability is the electronic part alone, from the dipole in small static fields. The check that follows covers only the members that are marked as within it. On 16 measured polarisabilities (of hydrides, halides, three metallocenes and OsO4), ωB97M-V is off by a mean of 0.31 Å³ (3.6%), which passes the limit of 6% that was set beforehand, as do its trends."], "members": [{"member": "Mo(NH2)", "note": "Mo(NH2) keeps 1 imaginary mode, of up to 197i cm⁻¹, which pushing the atoms that way didn't remove.", "ωB97M-V": 11.2}, {"member": "Mo(NH2)2", "ωB97M-V": 10.8}, {"member": "Mo(NH2)3", "ωB97M-V": 11.0}, {"member": "Mo(NH2)4", "ωB97M-V": 12.8}]}]}